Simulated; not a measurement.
{"formula": "MgFe3Al9", "space_group": "C2/m", "property": "magnetocrystalline anisotropy and orbital moments", "method": {"name": "r²SCAN with spin–orbit coupling, in the projected form, by second variation, summed by tetrahedra, without the spins' canting", "program": "dft", "known_error": "On 20 ferromagnetic metals in our tests, given their measured structures and orders, it had the measured easy direction for 16 and the anisotropy constant within a factor of two for 10, but another order can reverse its sign. r²SCAN has no unique form for spins that can tilt. On 60 random magnets with small cells, in the DFT code but with smearing, older PAW data and coarser k-meshes, the spin–orbit part in its multicollinear form, which we trust less, differed from the projected form's by a median of 21%, and had the other sign for 6."}, "notes": ["The anisotropy field is 2K/M, the magnetic hardness is √(K/μ₀M²), and the bound on the energy product is for a coercivity as large as that field.", "The anisotropy is for 0 K, and includes the dipolar energy. We haven't tested the orbital moments against measurements.", "An element's sites are numbered as they come in the structure.", "The remaining notes are on the crystal's structure and ground state.", "r²SCAN puts the magnetic metals Cr, Fe and Co too low in energy beside many of their compounds, so one that has been made can seem unstable, most of all where that element is among its competing phases.", "r²SCAN can give a metal moments that are too large, or that the real one lacks, and can choose the wrong order."], "structure": {"cell": {"a": 4.969, "b": 12.4, "c": 6.656, "beta": 110.87}, "sites": [["Mg", "2a", 0, 0, 0], ["Fe", "2d", 0, 0.5, 0.5], ["Fe", "4e", 0.25, 0.25, 0], ["Al", "2c", 0, 0, 0.5], ["Al", "8j", 0.0922, 0.3894, 0.2121], ["Al", "8j", 0.172, 0.1759, 0.3358]], "relaxed_in": "r²SCAN", "starting_structure": "a calculated one from the Alexandria database"}, "values": {"anisotropy_constant_MJ_per_m3": 0.14, "anisotropy_energy_meV_per_magnetic_atom": 0.055, "easy_axis": "b", "hard_axis": "[1 0 −0.35]", "direction_is_clear_of_the_k_point_error": true, "anisotropy_field_T": 1.2, "magnetic_hardness_parameter": 1.4, "bound_on_the_energy_product_kJ_per_m3": 18, "spin_magnetisation_T": 0.3, "orbital_moments_μB": {"spins along b": {"Fe1": 0.046, "Fe2": 0.048}, "spins along [0.95 0 1]": {"Fe1": 0.04, "Fe2": 0.048}}}, "ground_state": {"method": "r²SCAN", "program": "dft", "energy_above_hull_meV_per_atom": 40, "magnetic_order": "ferromagnetic"}, "notes_on_the_results": {"notes": ["Spin–orbit coupling is added to the collinear state by second variation. In r²SCAN the spin moments within atomic spheres are Mg −0.07, Fe1 1.65, Fe2 2.01, Al2 −0.04, Al3 −0.03 μB.", "The easiest direction is b. Spins along [0.95 0 1] cost 0.055 meV per magnetic atom more, and along [1 0 −0.35], the hardest, 0.126. The barrier between the first two is K = 0.139 MJ/m³, to within about 0.008 from the k-points and how they are summed.", "In meV per magnetic atom, the energy along [0.95 0 1] less that along b is made of +0.055 from spin–orbit coupling in second variation with smearing, +0.003 from removing the smearing and −0.003 from the dipolar fields between the atoms (without a sample's shape). Half the change in each element's spin–orbit energy is Mg +0.000, Fe +0.054, Al +0.000. That splits what two elements cause together equally between them, and would add up to the first part if second order were exact.", "Orbital moments are means over a site's atoms, projected on orthogonalised (Löwdin) atomic orbitals, in second variation, and positive where parallel to the atom's spin.", "The dipolar part is summed over the spin density of the run without spin–orbit coupling. It leaves out each atom's field on itself, taking an atom to be all the points that lie nearest to it.", "In its projected form, r²SCAN sees the spin density only along the direction that is being tested, so a tilt of the spins away from that direction has no exchange field. Symmetry lets the spins cant when they lie along some of these directions. The projected form leaves out the energy of that canting, which can exceed the whole anisotropy, and reverse its sign.", "The finest k-mesh has 1,920 points. The directions' energies are summed on it by tetrahedra, which have no smearing but converge more slowly with the k-mesh. The density, the spin and orbital moments and the elements' shares have a Gaussian smearing of 0.1 eV. The PAW data and the cutoff, of 561 eV, are the defaults of the DFT code."]}, "run_times": {"this_property": ["r²SCAN single point (13 atoms, 240 k-points, spin-polarised): 45 s on 4 vCPUs (Intel Xeon).", "NumPy and SciPy, dipolar sum over the spin density: 11 s on 4 vCPUs (Intel Xeon).", "r²SCAN single point with force-theorem magnetic anisotropy, continued from the converged state (13 atoms, 240 k-points, 1,920-point k-mesh for the non-self-consistent bands, spin-polarised): 6.4 min on 4 vCPUs (Intel Xeon).", "Together these used 29 vCPU-minutes."]}}